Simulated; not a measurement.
{"formula": "BeAsH", "space_group": "Pmc2_1", "property": "orbital make-up of the electronic states", "method": {"name": "r²SCAN, with Löwdin's projections of the states", "program": "our DFT code", "known_error": "In our tests on 61 crystals, our DFT code and VASP agreed within 0.05 eV on a centre and 1 point on a share nine times in ten, but another choice of orbitals often changes a share by 10 to 60% of itself, and typically moves a centre by 0.1 eV, or by 0.3 for an early metal's d and 0.7 for a metal's p."}, "notes": ["Our DFT code projects the states on free atoms' orbitals, made orthogonal by Löwdin's method, and our own script averages over energy, so counts and shares are approximate.", "A shell's centre is the mean energy of the middle 80% of its filled states, over all its element's atoms, and its marks are the means around their 10% and 90% points. Its count includes its share of the bonds, so a formally empty shell has one too.", "Energies are from the valence-band top, and states are counted down to −12 eV, or −17 for As 4s and As 4p. A shell may have gaps between its marks, so its centre is a mean and needn't be a level. Weight in a distant band can pull a mark far out, and the centre too.", "The shares of the highest filled and the lowest empty state are means over any states that are degenerate with them. Those within 0.3 eV can differ, since a flatter band nearby can outweigh that state.", "The rest of the states lies in shells that aren't named, such as most elements' outer s, or in no orbital, as between the atoms."], "caution": "Some of these results are doubtful; see the notes after them.", "structure": {"cell": {"a": 3.93, "b": 5.257, "c": 3.764}, "sites": [["Be", "2a", 0, 0.1472, 0], ["As", "2b", 0.5, 0.3503, 0.0639], ["H", "2a", 0, 0.1099, 0.6235]], "relaxed_in": "r²SCAN", "starting_structure": "a calculated one from the Open Quantum Materials Database"}, "values": {"filled_shells": {"As 4s": {"electrons_per_atom": 1.4, "centre_eV": -11.18, "lower_mark_eV": -13.5, "upper_mark_eV": -7.4}, "As 4p": {"electrons_per_atom": 3.3, "centre_eV": -3.28, "lower_mark_eV": -7.5, "upper_mark_eV": -1.5}, "H 1s": {"electrons_per_atom": 1.0, "centre_eV": -5.47, "lower_mark_eV": -8.0, "upper_mark_eV": -2.5}}, "shares_within_0.3_eV_of_the_valence_band_top_percent": {"As 4p": 66, "the rest": 33}, "shares_within_0.3_eV_of_the_conduction_band_bottom_percent": {"As 4p": 48, "As 4s": 35, "the rest": 16}, "shares_of_the_highest_filled_state_percent": {"As 4p": 68, "the rest": 32}, "shares_of_the_lowest_empty_state_percent": {"As 4p": 44, "As 4s": 39, "the rest": 17}}, "ground_state": {"method": "r²SCAN", "program": "our DFT code", "energy_above_hull_meV_per_atom": 39, "magnetic_order": "none"}, "notes_on_the_results": {"notes": ["At the conduction-band bottom the band is so light that few k-points lie near it, so the shares within 0.3 eV of it may be off by 10 points.", "The remaining notes are on the crystal's structure and ground state.", "In r²SCAN, a gap as narrow as this crystal's is often half the real one, or less."]}, "run_times": {"this_property": ["Our DFT code, r²SCAN single point with density of states (6 atoms, 384 k-points, 2,310-point k-mesh for the density of states): 23 s on 4 vCPUs (Intel Xeon)."]}}